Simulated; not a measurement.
{"series": "Interstitial C at the dislocations of Au", "what_changes": "the dislocation", "about": "These values are gathered from the members' own records, and the series may have further members that aren't given here. A pair of members is compared in the methods that have both. The methods disagree on it if two put it in opposite orders, each by more than any stated margin, and it's otherwise too close to tell if one is within that margin. Signs are counted likewise. A percentage is null where the mean size is within the margin. Agreement between methods doesn't show that they're right.", "quantities": [{"quantity": "the binding energy at the best place found, in eV (positive for attraction)", "methods_and_checks": ["Plane-wave PAW DFT, on periodic arrays of dislocations 1 to 4 nm apart. PBEsol relaxed the structures, or RPBE those of Fe, Co and Ni, and the other methods are single points. This kind of calculation narrowly missed its check against measurements. r²SCAN gave 9 of 13 bindings within a factor of 1.5 (median error 18%), while H in Al, N in Fe, O in Ta and Ag in Al were 36 to 70% too weak. Differences between like cases had 13 of 16 signs right, but a median error of 53%, where 50% was allowed. That covers only the hosts Al, Fe, Ni, Cu, Ag, Ta and W."], "members": [{"member": "1/2⟨110⟩ 60° dislocation", "RPBE": 0.3}, {"member": "1/2⟨110⟩ edge dislocation"}]}]}